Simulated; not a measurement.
{"formula": "ScAl2Si", "space_group": "I4/mmm", "property": "Bader charges", "method": {"name": "r²SCAN, with Bader's analysis of the density", "program": "our DFT code", "known_error": "In our tests on over 100 crystals, our DFT code's and VASP's mean charges of an element differed by 0.01 e in the median, and by about 0.3 e at most, in perchlorates, where our DFT code's match a calculation with all the electrons."}, "notes": ["A Bader charge is not an oxidation state: in a salt it's usually smaller, and in an alloy it also counts how the atoms share the space.", "Our own script averages the atoms' charges, and gives any maximum of the density on a bond between two like atoms of a non-metal or metalloid to those atoms.", "Electrons between the atoms, as in an electride, count as an atom's unless the density has a maximum there."], "structure": {"cell": {"a": 3.842, "c": 9.021}, "sites": [["Sc", "2a", 0, 0, 0], ["Al", "4d", 0, 0.5, 0.25], ["Si", "2b", 0, 0, 0.5]], "relaxed_in": "r²SCAN", "starting_structure": "a calculated one from the Alexandria database"}, "values": {"mean_charges_e": {"Sc": 1.35, "Al": -0.01, "Si": -1.33}, "mean_basin_volumes_Å3": {"Sc": 10.9, "Al": 16.5, "Si": 22.8}}, "ground_state": {"method": "r²SCAN", "program": "our DFT code", "energy_above_hull_meV_per_atom": 72, "magnetic_order": "none"}, "run_times": {"this_property": ["Our DFT code, r²SCAN single point with Bader charges (4 atoms, 3,200 k-points): 12 s on 4 vCPUs (AMD EPYC)."]}}